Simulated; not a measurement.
{"material": "amorphous C₄₅Si₂₆H₂₂N₇ at 2.226 g/cm³", "nominal_atomic_percent": {"C": 45.0, "H": 22.0, "N": 7.0, "Si": 26.0}, "how_its_cells_were_made": "Learned potentials (NEPs) cooled 6 melts of about 117 atoms (starting temperature 3700 to 4000 K) at 8.1 to 35 K/ps, at the stated density. Of several coolings of each, the amorphous one of lowest energy was annealed by the learned potential PET-MAD. The amorphous ones were 6 from NEP89. VASP, in r²SCAN+rVV10 without spin, then relaxed each glass's atoms at 0 K. Springs hindered gas molecules from forming while it was hot. The density is an input. So fast a quench leaves far more dangling bonds than a real film has, and the composition may really crystallise or unmix.", "cell": "Number 5 of 6. One cell's values scatter about the glass's.", "atoms_in_the_cell": {"C": 53, "H": 26, "N": 8, "Si": 31}, "structure": {"method": "A learned potential's quench, last relaxed in r²SCAN+rVV10 by our DFT code.", "cubic_cell_side_angstrom": 10.707, "positions_angstrom": {"C": [[6.62, 5.24, 10.01], [2.45, 3.97, 1.57], [3.36, 10.07, 9.91], [9.06, 6.79, 10.46], [4.04, 5.46, 3.59], [4.92, 3.84, 1.22], [10.02, 3.21, 10.69], [3.65, 8.78, 9.6], [8.38, 0.8, 7.06], [0.32, 6.63, 8.2], [3.59, 3.15, 1.32], [5.25, 0.26, 1.93], [0.76, 5.86, 9.37], [0.79, 3.05, 6.07], [1.35, 9.2, 5.9], [8.26, 0.0, 9.7], [8.93, 8.57, 7.32], [2.12, 9.6, 4.61], [6.44, 9.59, 5.49], [7.13, 1.29, 3.9], [9.6, 10.15, 4.33], [4.64, 3.76, 6.75], [8.35, 5.49, 7.7], [9.63, 4.25, 2.2], [7.61, 6.89, 5.22], [1.04, 2.06, 0.84], [9.62, 1.59, 6.73], [1.21, 3.42, 1.26], [2.18, 5.79, 9.64], [3.44, 1.81, 0.88], [9.05, 7.52, 2.86], [6.46, 8.33, 0.06], [6.57, 9.24, 3.9], [5.03, 4.74, 7.71], [3.62, 9.22, 4.63], [6.48, 6.54, 2.12], [10.2, 2.8, 6.93], [10.39, 1.91, 0.25], [2.18, 1.26, 0.61], [3.38, 3.24, 6.38], [2.81, 5.08, 8.57], [4.43, 0.37, 9.67], [2.09, 10.63, 10.58], [9.65, 3.21, 3.38], [1.83, 4.65, 7.64], [4.17, 4.88, 8.8], [5.53, 10.52, 8.67], [10.63, 4.15, 0.99], [4.04, 6.54, 0.74], [2.04, 3.67, 6.68], [5.82, 1.4, 2.87], [4.67, 0.97, 0.58], [0.5, 5.11, 8.09]], "H": [[2.01, 10.68, 4.43], [10.0, 2.23, 3.04], [1.26, 4.69, 3.89], [1.07, 2.09, 5.61], [1.33, 0.05, 9.79], [5.47, 1.65, 0.3], [3.67, 8.12, 4.73], [4.32, 0.72, 5.91], [2.34, 5.15, 10.52], [10.26, 9.77, 3.54], [1.66, 9.11, 3.74], [10.65, 10.43, 8.32], [4.19, 6.31, 4.27], [10.26, 0.95, 6.13], [9.98, 0.44, 4.55], [4.98, 1.82, 3.44], [4.02, 1.31, 9.26], [1.77, 8.25, 6.25], [1.66, 9.86, 0.53], [3.43, 2.34, 5.76], [8.63, 4.32, 1.78], [1.56, 9.93, 6.7], [9.77, 5.25, 2.63], [3.64, 4.63, 4.17], [6.12, 10.46, 1.52], [1.04, 7.26, 7.69]], "N": [[7.49, 3.72, 5.67], [9.14, 3.64, 9.68], [8.25, 10.7, 1.63], [9.8, 5.39, 5.11], [6.85, 3.89, 3.0], [6.75, 2.65, 8.47], [6.24, 7.54, 7.91], [7.47, 2.44, 0.49]], "Si": [[4.68, 9.99, 6.04], [10.58, 5.88, 0.24], [7.33, 7.5, 3.47], [10.15, 8.87, 5.69], [8.23, 5.3, 5.88], [8.7, 1.14, 0.41], [5.25, 7.74, 1.42], [4.88, 5.1, 10.56], [6.35, 2.84, 6.71], [7.41, 3.53, 9.84], [7.01, 0.71, 5.73], [5.55, 8.69, 9.12], [7.32, 6.6, 0.36], [6.59, 5.81, 8.24], [9.24, 7.04, 8.44], [7.99, 9.47, 0.37], [9.5, 7.02, 4.52], [6.34, 2.79, 1.75], [7.84, 3.04, 4.07], [2.89, 5.77, 2.09], [9.62, 8.01, 1.22], [7.08, 0.9, 8.53], [9.64, 4.15, 8.09], [1.24, 7.47, 1.46], [5.61, 5.02, 2.65], [2.78, 7.4, 10.44], [9.18, 10.19, 8.16], [0.09, 4.1, 4.59], [7.24, 8.17, 6.52], [7.99, 10.45, 3.34], [4.85, 9.44, 3.04]]}}, "density": {"method": "It's an input.", "g_per_cm3": 2.23}, "pressure": {"method": "The static pressure at that density, in r²SCAN+rVV10 by our DFT code.", "known_error": "It was within 1.5 GPa of VASP's in 19 films. It depends on the quench, and isn't a prediction of a deposited film's stress.", "gpa": -1.3}, "thermal_conductivity": {"method": "Calculated by the harmonic theory of Allen and Feldman, in r²SCAN+rVV10 without spin, by our plane-wave PAW DFT code. That relaxed the cell's atoms again at its volume, to 0.003 eV/Å, and found its force constants by perturbation theory, at 500 eV and the k-point (¼, ¼, ¼). They were interpolated to 4×4×4 wavevectors, with the long-ranged forces of the Born charges. A mode's diffusivity sums its couplings to the others by the heat flux, and we gave that sum's delta function a Gaussian's standard deviation of 2 meV, which is four spacings of the lower half of the modes. The modes have Bose–Einstein statistics, and the structure is frozen at every temperature. Anharmonicity, the long free paths of sound waves, any electrons' heat and a film's interfaces are left out.", "known_error": "It failed its check, and can read far too low. For 17 films of silicon nitride, silicon and carbon at room temperature, it gave a median 0.7 of the measured value, and 0.4 to 1.0 for eight in ten. It told them apart no better than one constant does. Hydrogenated silicon came out at a third of the measured value, and a bulk diamond-like carbon at under a tenth. Three carbon films read 0.8 to 1.5 at room temperature, and 0.4 to 0.9 at 100 K.", "cautions": ["Some of these results are doubtful; see the notes after them."], "at_300_k_w_per_m_k": 1.0, "along_x_y_and_z_at_300_k_w_per_m_k": [1.14, 0.983, 0.885], "by_temperature_w_per_m_k": {"100 K": 0.388, "150 K": 0.619, "200 K": 0.792, "250 K": 0.915, "300 K": 1.0, "400 K": 1.12, "500 K": 1.18, "600 K": 1.22}, "notes_on_the_results": {"cautions": ["In this cell, halving or doubling the Gaussian changes the value at 100 K by 14%."]}}, "dielectric_response": {"method": "Perturbation theory in r²SCAN+rVV10 by our DFT code, on a shifted 2×2×2 mesh, with the ions' part from the harmonic modes at Γ. One soft mode can dominate that part in a cell.", "known_error": "These weren't checked against measurements, and defect levels in a quenched cell's gap can inflate them. In 16 cells the electronic constant was a median 7% above that of a method in VASP, and the static one 11%.", "electronic_dielectric_constant": 6.5, "static_dielectric_constant": 8.75, "mean_born_charges_e": {"C": -0.98, "H": -0.07, "N": -2.78, "Si": 2.46}}, "run_times": ["r²SCAN+rVV10 relaxation, perturbation theory with a field and Allen–Feldman sums in our DFT code (118 atoms): 764 s on 16 vCPUs (AMD EPYC)."]}